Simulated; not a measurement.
{"formula": "Ba2Sr", "space_group": "Cm", "property": "relaxed structure and formation energy", "method": {"name": "r²SCAN", "program": "dft", "known_error": "On alloys and other crystals with few anions or none in our tests, it missed measured formation enthalpies by 0.05 eV per atom and volumes by 1.5% on average. Its competing phases and elements may have used any of our builds. Put on one zero, their energies agreed within 0.13 meV per atom in nine of ten, but about one magnetic run in fifty ended in another state."}, "notes": ["A learned potential took the relaxation's first steps, and DFT finished it. No distortion of lower symmetry was looked for, except any that an order of spins or orbitals brings, so the crystal may be unstable against one.", "The hull is built from a list of measured and predicted phases of these elements, in the same method. Most of those were relaxed by a learned potential and then loosely by DFT, which in a few left the potential's cell as it was.", "The states at the Fermi level are averaged over about 0.1 eV.", "A label such as Ba1 counts that element's sites, in the structure's order.", "The formation energy is relative to bcc Ba and fcc Sr (ferromagnetic in r²SCAN, unlike the real metal; the moments lower that metal by about 8 meV per Sr atom)."], "caution": "Some of these results are doubtful; see the notes after them.", "values": {"formation_energy_eV_per_atom": -0.051, "energy_above_hull_meV_per_atom": 0, "cohesive_energy_eV_per_atom": 2.01, "band_gap_eV": 0.0, "states_at_fermi_level_per_eV_per_atom": 0.42, "unenhanced_sommerfeld_coefficient_mJ_per_K2_per_mol_of_atoms": 1.0, "density_g_per_cm3": 3.16, "volume_Å3_per_atom": 63.47, "magnetic_order": "ferromagnetic", "kind_of_order_is_decided_in_this_method": false, "net_moment_μB_per_formula_unit": 0.07, "dimensions_of_bonding": 3, "is_polar": true, "nearest_neighbours_Å": {"Ba–Sr": 4.39, "Sr–Sr": 4.41, "Ba–Ba": 4.43}, "neighbours": {"Ba1": "5 Sr (2 at 4.43, 1 at 4.44 and 2 at 4.45 Å) and 7 Ba at 4.45 to 4.52 Å [anticuboctahedron]", "Ba2": "8 Ba at 4.43 to 4.51 Å and 4 Sr (2 at 4.53 and 2 at 4.56 Å) [anticuboctahedron]", "Ba3": "9 Ba at 4.43 to 4.52 Å and 3 Sr (2 at 4.45 and 1 at 4.52 Å) [anticuboctahedron]", "Ba4": "4 Sr (1 at 4.39, 2 at 4.43 and 1 at 4.48 Å) and 8 Ba at 4.47 to 4.51 Å [anticuboctahedron]", "Sr1": "4 Sr (2 at 4.41 and 2 at 4.51 Å) and 8 Ba at 4.43 to 4.53 Å [anticuboctahedron]", "Sr2": "8 Ba at 4.39 to 4.56 Å and 4 Sr (2 at 4.41 and 2 at 4.51 Å) [anticuboctahedron]"}, "lowest_mixture_of_other_formulas": [{"formula": "Ba13Sr2", "space_group": "P-1", "share_of_atoms": 0.753, "formation_energy_eV_per_atom": -0.022, "structure_is_from": "Alexandria"}, {"formula": "BaSr17", "space_group": "C2/m", "share_of_atoms": 0.247, "formation_energy_eV_per_atom": -0.006, "structure_is_by_analogy": true}], "energy_above_that_mixture_meV_per_atom": -33}, "structure": {"cell": {"a": 16.422, "b": 4.506, "c": 10.633, "beta": 104.52}, "sites": [["Ba", "2a", 0, 0, 0], ["Ba", "2a", 0.0535, 0, 0.6095], ["Ba", "2a", 0.3304, 0, 0.6669], ["Ba", "2a", 0.6662, 0, 0.3309], ["Sr", "2a", 0.3862, 0, 0.272], ["Sr", "2a", 0.7231, 0, 0.9486]], "relaxed_in": "r²SCAN", "before_relaxation": {"source": "a calculated one from the Alexandria database", "space_group": "Cm", "cell": {"a": 16.36, "b": 4.388, "c": 10.5, "beta": 105.95}, "sites": [["Ba", "2a", 0, 0, 0], ["Ba", "2a", 0.0557, 0, 0.6096], ["Ba", "2a", 0.3321, 0, 0.6655], ["Ba", "2a", 0.6676, 0, 0.3302], ["Sr", "2a", 0.3871, 0, 0.2736], ["Sr", "2a", 0.7236, 0, 0.9459]]}}, "notes_on_the_results": {"notes": ["A rougher run with slight opposed spins ended close enough in energy to parallel spins that those may not be the lowest, so the kind of order isn't decided.", "Another structure of this formula, one from OQMD in space group I4/mmm, lies 64 meV per atom above the crystal.", "DFT often gives a metal weak moments that the real one lacks, so this one's may not be real."]}, "run_times": {"relaxation_and_ground_state": ["The learned potential PET-MAD, first guess at the structure, which DFT may not use (6 atoms): 12 s on 4 vCPUs (Intel Xeon).", "r²SCAN single point, 7 runs (6 atoms): from 16 s (96 k-points, light settings) to 78 s (96 k-points, spin-polarised, light settings) on 4 vCPUs (Intel Xeon), summing to 5.4 min.", "r²SCAN single point, 12 runs (spin-polarised, light settings): from 18 s (6 atoms, 160 k-points) to 1.8 min (24 atoms, 40 k-points) on 16 vCPUs, summing to 9.1 min.", "r²SCAN relaxation, 8 runs: from 20 s (6 atoms, 120 k-points, 7 steps) to 9.1 min (24 atoms, 80 k-points, spin-polarised, 4 steps) on 16 vCPUs (Intel Xeon), summing to 16 min.", "r²SCAN relaxation, 2 runs (6 atoms, spin-polarised): 5.9 min (120 k-points, 6 steps) and 10 min (270 k-points, 4 steps) on 16 vCPUs.", "r²SCAN relaxation (24 atoms, 80 k-points, spin-polarised, 4 steps): 26 min on 32 vCPUs (Intel Xeon).", "r²SCAN single point with band energies, 2 runs (6 atoms, 270 k-points, bands at 178 k-points, spin-polarised): 98 s to 2.0 min each on 16 vCPUs (Intel Xeon).", "r²SCAN single point with band energies (6 atoms, 270 k-points, bands at 178 k-points, spin-polarised): 6.8 min on 16 vCPUs (Intel Xeon).", "Together these used 28 vCPU-hours."]}}